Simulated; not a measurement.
{"formula": "Cu2TiS3", "space_group": "C2/m", "property": "Bader charges", "method": {"name": "r²SCAN, with Bader's analysis of the density", "program": "our DFT code", "known_error": "In our tests on over 100 crystals, our DFT code's and VASP's mean charges of an element differed by 0.01 e in the median, and by about 0.3 e at most, in perchlorates, where our DFT code's match a calculation with all the electrons."}, "notes": ["Sites are numbered by element in the order of the structure's list, and are given only where an element's atoms differ by 0.05 e or more.", "A Bader charge is not an oxidation state: in a salt it's usually smaller, and in an alloy it also counts how the atoms share the space.", "Our own script averages the atoms' charges, and gives any maximum of the density on a bond between two like atoms of a non-metal or metalloid to those atoms.", "The remaining notes are on the crystal's structure and ground state.", "r²SCAN puts Cu's and Ag's filled d levels too high, so such a compound's gap is typically 0.6 to 1.1 eV too narrow, and can close."], "values": {"mean_charges_e": {"Cu": 0.5, "Ti": 1.78, "S": -0.92}, "charges_of_unlike_sites_e": {"S1": -0.94, "S2": -1.02, "S3": -0.82}, "mean_basin_volumes_Å3": {"Cu": 12.5, "Ti": 9.2, "S": 22.9}}, "structure": {"cell": {"a": 17.871, "b": 3.605, "c": 6.39, "beta": 93.38}, "sites": [["Cu", "4i", 0.0383, 0, 0.1761], ["Cu", "4i", 0.2952, 0, 0.5455], ["Ti", "4i", 0.3513, 0, 0.946], ["S", "4i", 0.0917, 0, 0.8541], ["S", "4i", 0.2424, 0, 0.2132], ["S", "4i", 0.4179, 0, 0.6464]], "relaxed_in": "r²SCAN", "starting_structure": "a calculated one from the Alexandria database"}, "ground_state": {"method": "r²SCAN", "program": "our DFT code", "energy_above_hull_meV_per_atom": 20, "magnetic_order": "none"}, "run_times": {"this_property": ["Our DFT code, r²SCAN single point with Bader charges (12 atoms, 200 k-points): 27 s on 4 vCPUs (AMD EPYC)."]}}